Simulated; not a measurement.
{"formula": "Cu2HgGeS4", "space_group": "I-42m", "property": "barrier to an ion's migration", "of": {"ion": "Cu", "charge": 1, "mechanism": "vacancy", "path": "the easiest that leads in all three directions"}, "method": {"name": "r²SCAN in a supercell, on paths from nudged elastic bands in the learned potential PET-MAD", "program": "The DFT code, with UPET 0.3.1 and ASE 3.30 for the paths"}, "notes": ["The barrier is the least energy, above the lowest form of one isolated vacancy, at which the hops that were found join into one network in three directions. The energy to make the vacancy, its binding to other defects, and zero-point motion are left out.", "The supercell has 64 atoms and repeats every 11.0 Å, with the crystal's lattice held. The vacancy is made by removing Cu⁺, against a uniform background charge, so no polaron goes with it.", "The potential's own values and the size corrections come from structures that the learned potential PET-MAD relaxed and DFT didn't. The potential was trained on r²SCAN, and has no notion of charge.", "Each energy has its own size correction, for the strain between the defect and its periodic copies, which the potential finds in a cell of 320 atoms.", "The search follows a limited number of forms and hops, and can miss a lower path.", "Fixed settings of the search for hops, unless a run says otherwise: BFGS relaxes the defect's forms to 0.015 eV/Å or for 150 steps, whichever comes first. A band starts with 5 to 9 images between its ends, and has springs of 1 eV/Å² and the improved tangent. FIRE moves it to 0.3 eV/Å or for 25 steps, and then, with its top image climbing and looser limits for the others, to 0.04 eV/Å or for 80 steps. A band that passes a resting place is split there. A top image that hasn't settled is then moved on its own, by BFGS. A hop is given up if its ends relax to other places, if over 0.12 eV/Å is left on its top image, or if an atom jumps over 2.2 Å between images. In a larger cell BFGS relaxes each form and saddle to 0.01 eV/Å or for 110 steps, with a saddle kept from moving along its band. Any band still running 120 minutes into the search is stopped, and so is any relaxation at 180 minutes.", "Fixed settings of DFT's correction of a hop: it takes up to 10 quasi-Newton steps, which start from the potential's force constants and move no atom over 0.2 Å. They end once the next is predicted to change the energy by under 0.02 eV, or 0.06 after the last that is allowed, and that change is added. A saddle whose first forces reach 0.15 eV/Å (rms) is also tested by a step off it, if any step is left.", "The values leave out spin–orbit coupling.", "The remaining notes are on the crystal's structure and ground state.", "The ground state's two gaps alone don't show whether spin–orbit coupling has inverted the bands.", "r²SCAN puts Cu's and Ag's filled d levels too high, so such a compound's gap is typically 0.6 to 1.1 eV too narrow, and can close."], "structure": {"cell": {"a": 5.507, "c": 10.492}, "sites": [["Cu", "4d", 0, 0.5, 0.25], ["Hg", "2a", 0, 0, 0], ["Ge", "2b", 0, 0, 0.5], ["S", "8i", 0.2251, 0.2251, 0.365]], "relaxed_in": "r²SCAN", "starting_structure": "a measured one from the Crystallography Open Database"}, "values": {"barrier_in_all_three_directions_eV": 1.13, "hops_calculated_in_DFT": [{"between": "two Cu sites", "length_Å": 3.89, "direction": "along ⟨110⟩", "saddle_above_the_lowest_form_eV": 1.06}, {"between": "two Cu sites", "length_Å": 5.25, "direction": "along c", "saddle_above_the_lowest_form_eV": 1.13}], "neighbours_of_the_moving_ion": {"at_the_limiting_saddle": "4 S at 2.30 to 2.57 Å and 2 Hg at 2.59 to 3.02 Å", "nearest_other_atom_there": "Ge at 2.90 Å", "nearest_S_there_had_they_not_moved": "2.26 to 2.62 Å", "nearest_S_when_it_is_on_its_lattice_site": "4 at 2.30 Å"}, "size_correction_in_the_barrier_eV": -0.02, "by_the_learned_potential_alone": {"barrier_in_all_three_directions_eV": 1.14, "energies_along_the_limiting_hop_without_size_correction_eV": [0.0, 0.16, 0.55, 1.01, 1.12, 1.16, 1.13, 1.05, 0.57, 0.19, 0.0], "limiting_hop_bows_by_Å": 0.6}}, "ground_state": {"method": "r²SCAN", "program": "dft", "energy_above_hull_meV_per_atom": 0, "magnetic_order": "none"}, "notes_on_the_results": {"notes": ["For the lowest vacancy and the other saddle, DFT's energy is that of a structure which the potential relaxed and DFT didn't, since DFT's forces on it were already small.", "On the potential's vacancy and saddle, r²SCAN found forces of 0.05 eV/Å (rms). Relaxing the saddle in r²SCAN moved atoms by up to 0.15 Å. That took 1 step for the saddle.", "The easiest path, which crosses the crystal in the ab plane, takes 1.06 eV, by a calculation that rests partly on structures which only the potential relaxed.", "In the supercell the potential has 1.11 eV for the saddle that limits its own easiest path, and on the same structures, with no atom moved, a second potential, PET-OMat, has 1.06 eV."]}, "run_times": {"this_property": ["The learned potential PET-MAD, relaxations and nudged elastic bands for a vacancy's hops (63 atoms, at least 3 paths, minima and saddles relaxed again with 319 atoms): 2.9 min on 16 vCPUs (AMD EPYC).", "The learned potential PET-MAD, finite-difference Hessian to precondition DFT's steps, 3 runs (63 atoms): 31 to 34 s each on 4 vCPUs (Intel Xeon), summing to 96 s.", "r²SCAN single point, 4 runs (63 atoms, 9 k-points, charged cell): 18 to 31 s each on 16 vCPUs, summing to 1.8 min.", "Together these used 81 vCPU-minutes."]}}